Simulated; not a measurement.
{"fragment": "CCHO", "formula": "C2HO", "face": "Ir(111)", "about": "Part of a network of reactions for the thermal atomic layer deposition of Ir on itself. The slab was cut from the crystal at rev-vdW-DF2's lattice (a = 3.859 Å), and is 11.1 Å thick, with its lowest 67% of atoms held. In rev-vdW-DF2's tests of this slab with Cl, CO and an adatom, a finer k-mesh than the energies' moved an energy of adsorption by up to 0.02 eV (1.0%), a wider cell (where the site was the same) by 0.05 eV (2.3%), and more held layers by 0.06 eV (2.9%), where the percentages are of those energies' mean size.", "method": "Plane-wave PAW DFT. rev-vdW-DF2 made the structures and vibrations, from starts that learned potentials proposed, and r²SCAN+rVV10, optB88-vdW and RPBE are single points on those structures. optB88-vdW is close kin to rev-vdW-DF2, so their agreement shows little, and RPBE has no dispersion, so it binds large fragments too weakly. A star marks what is adsorbed. Each fragment is alone in its cell on a clean face, where a film that grows is crowded and rough. Energies are electronic, with no zero-point energy unless they say so. The slab is Ir96, with its lowest 64 atoms held, in a cell of 1.03 nm² by 27.5 Å, with a dipole correction. Its k-mesh is 2×2 shifted for structures and 3×3 shifted for energies, which are extrapolated from a Gaussian smearing of 0.2 eV. Each energy had a search for lower electronic states. rev-vdW-DF2's also tested for a magnet, and the other methods have spin only where it found one. Free molecules and solids were relaxed in rev-vdW-DF2 too, in cells and meshes of their own, and each method has one cutoff for them and the slab. Atoms count as bonded within 1.22 times the sum of their covalent radii plus 0.1 Å, and hollows of different stacking aren't told apart. Wavenumbers are with the slab held still, so by the reduced mass the stretch of a bond to one of its atoms is too low, by up to about half where that atom is much the lighter.", "search": "The learned potential PET-MAD relaxed 112 starts, which were made by docking it at random sites. It then tried 64 changes to the lowest. Another learned potential relaxed 144 more starts. DFT relaxed 5 of the proposed structures.", "known_errors": ["Against 9 binding energies of H, O and small molecules on Ru, Rh and Ir, derived from measurements, the mean absolute error was 0.33 eV (29% of the mean size) in rev-vdW-DF2, 0.49 (43%) in r²SCAN+rVV10, 0.33 (29%) in optB88-vdW and 0.29 (25%) in RPBE. In rev-vdW-DF2, all of them were too strong. RPBE's error is mostly that of NH₃ and two alkanes, which it binds too weakly or not at all. In rev-vdW-DF2, 7 differences between them of over 0.2 eV (0.61 on average) were 25% off, and 100% had the right sign. So rev-vdW-DF2 missed our pass mark (0.2 eV and 25%, with differences under 50% off and 85% right in sign). Trends between faces are barely tested. No measured case had a halogen, a precursor or a large ligand, or was on Mo or a compound.", "A random 75 early fragments were searched again, about three times as hard and from another seed. In rev-vdW-DF2 that found a state over 0.1 eV lower (3% of a mean formation energy) in 6 of them, by at most 0.8 eV. The larger ones among them had had about 50 to 65 starts on PET-MAD, where later ones have 112."], "first_starts_that_became_something_else_on_PET-MAD": {"CCO* + H*": 3}, "formation_energy_eV": {"reaction": "2 CH4(g) + H2O(g) → CCHO* + 4.5 H2(g)", "rev-vdW-DF2": 2.62, "r²SCAN+rVV10": 2.9, "optB88-vdW": 2.6, "RPBE": 3.33, "range": "0.73 eV, 26% of their mean size (0.30 eV without RPBE)", "signs": "agree"}, "in_rev-vdW-DF2": {"bonded": "C to 3 Ir", "bonds_to_the_slab_Å": {"C1–Ir(s)": [2.02, 2.02, 2.02]}, "own_bonds_Å": {"C1–C2": 1.49, "C2–H3": 1.12, "C2–O4": 1.21}, "bader_charge_e": -0.39, "bader_charges_e": {"C1": -0.42, "C2": 1.01, "H3": 0.05, "O4": -1.04}, "work_function_eV": {"clean": 5.75, "with_it": 6.03}, "d_band_centre_of_the_bonded_atoms_when_clean_eV": -2.13, "largest_move_of_a_slab_atom_Å": 0.1, "wavenumbers_cm-1": "28 76 189 262 406 446 675 923 1026 1315 1657 2817", "poses_and_their_eV_above_it_on_the_structures_mesh": [["C to 3 Ir", 0.0], ["C to 3 Ir; C to 1 Ir; O to 1 Ir", 0.07], ["C to 3 Ir; C to 1 Ir; O to 1 Ir", 0.08], ["C to 3 Ir; C to 1 Ir; O to 1 Ir", 0.13]], "structure_Å": "C1 0.00 0.00 1.27; C2 -0.08 0.05 2.76; H3 -0.99 0.57 3.16; O4 0.77 -0.43 3.49; Ir(s) -1.41 -0.81 0.07; Ir(s) 1.42 -0.82 0.08; Ir(s) 0.00 1.63 0.07"}, "run_times": ["a search for a fragment's poses with the learned potential PET-MAD (100 atoms): 760 s on 16 vCPUs (AMD EPYC).", "relaxations with a learned potential, and not DFT (100 atoms): 7 s on one shared H100.", "rev-vdW-DF2 relaxation of a slab, 6 runs (96 to 100 atoms): 58 to 333 s each on 16 vCPUs (AMD EPYC).", "rev-vdW-DF2 single point on a slab, with a search for lower electronic states, 4 runs (96 to 100 atoms): 30 to 688 s each on 16 vCPUs (AMD EPYC).", "r²SCAN+rVV10 single point on a slab, with a search for lower electronic states, 2 runs (96 to 100 atoms): 206 to 308 s each on 16 vCPUs (AMD EPYC).", "optB88-vdW single point on a slab, with a search for lower electronic states, 2 runs (96 to 100 atoms): 52 to 135 s each on 16 vCPUs (AMD EPYC).", "RPBE single point on a slab, with a search for lower electronic states, 2 runs (96 to 100 atoms): 39 to 97 s each on 16 vCPUs (AMD EPYC).", "rev-vdW-DF2 force constants of an adsorbate by finite differences in the DFT code (100 atoms): 756 s on 16 vCPUs (AMD EPYC)."]}